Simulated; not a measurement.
{"material": "amorphous SiO₂/largely crystalline HfO₂ with an oxide layer of 75% Sn and 25% Li", "family": "dipole layers between amorphous silica and largely crystalline hafnia", "design": {"dopant": "Sn", "codopant": "Li", "share": 25}, "added_cations_1e14_per_cm2": {"Li": 1.81, "Sn": 5.44}, "method": "Learned potentials made this structure. NEP89 quenched the two films, and PET-MAD relaxed them, and then, with every mass set to 25 u, melted the middle of the stack at 5000 K, held it at 3200 K for 4.5 ps, cooled it to 1400 K in 9 ps and then to 100 K, and relaxed it. r²SCAN at 500 eV (PAW, Γ point, dipole correction) then relaxed it for up to 12 steps, towards 0.12 eV/Å. Atoms tagged 0 stayed where the potentials put them, and those tagged 2 moved as one body. The undoped stacks' and crystalline oxides' values were calculated beforehand in the DFT code, with the same PAW files. A threshold shift is the vacuum step of a blank, which is the same stack with a layer of HfO₂, less this stack's.", "check_against_measurements": "This method missed its check: for six elements, differences between mean shifts were 0.32 V off, where 0.25 was allowed and predicting no change gives 0.44. That supports a large change's direction, and not its size. The other quantities are unchecked. No measured shift was compared for Li. No measured shift was compared for Sn.", "limits": "There is no silicon channel, gate metal or fixed charge, and the layer was put at the interface by hand. The potentials have no explicit long-range electrostatics. PET-MAD's energies favour large dipoles more than r²SCAN's do, so it probably exaggerates differences between layers. The slab's free faces can set its gap. The melt's height is fixed by an assumed volume for each oxide, which the added thickness mostly repeats.", "note": "This is one small glass. Its step scatters from glass to glass by 0.6 to 1.2 V, depending on the layer, so only the mean of many is a prediction. A state's shares are as the DFT code divides it among the atoms, and another division would give other shares.", "zero_of_the_shifts": "The blank only adds HfO₂ to HfO₂, which should shift nothing, yet its vacuum step lies 0.26 ± 0.05 V from that of the stack with no layer, for an unknown cause. So the zero of these shifts is unsure by about that much, and those from the blank were mostly more negative than the measured ones.", "threshold_shift_of_all_cells_V": {"mean": -0.307, "standard_error": 0.076, "cells": 122, "mean_from_the_stack_with_no_layer": -0.059}, "r2SCAN": {"vacuum_step_hafnia_less_silica_eV": -0.325, "slab_gap_eV": 0.896, "highest_filled_state_shares": {"O": 0.96, "Si": 0.0, "Hf": 0.04, "Sn": 0.0, "Li": 0.0}, "lowest_empty_state_shares": {"O": 0.53, "Si": 0.01, "Hf": 0.03, "Sn": 0.42, "Li": 0.01}, "threshold_shift_V": -1.2, "largest_force_left_eV_per_angstrom": 0.588, "dopants": {"Li": {"effective_coordination_number": 3.03, "oxygen_bond_angstrom": 2.055, "share_of_its_oxygens_on_Si": 0.5, "share_of_its_oxygens_on_Hf": 0.5}, "Sn": {"effective_coordination_number": 4.57, "oxygen_bond_angstrom": 2.03, "share_of_its_oxygens_on_Si": 0.36, "share_of_its_oxygens_on_Hf": 0.5}}, "Si_O_Si_bridges": 41, "oxygens_on_one_Si": 14, "O_O_bonds": 0}, "structure_from_the_learned_potentials": {"cell_angstrom": [10.5, 10.5, 29.0], "elements": "O Si Si O O O Si O O O O Si O Si Si O Si Si O O O Si Si O O O O O O O O O Si O O O Si Si O O O Si O O O O Si O Si O Si O O O O Si O O Si Si O O Si Si O O Si O Si O O O Hf O O Hf O O Hf O O O Hf Hf Hf O O Hf O O Hf O O Hf O O O Hf O O O O O O Hf Hf O O O O O O O O O O O Hf Hf O O O O O O Hf Hf O O Hf O O Hf Hf Hf O O O O Hf O Hf Hf Hf O O Sn O O O Li O Sn O O Li O O O Sn O Sn Sn O Sn", "tags": "110111100111101011111011101101111001010000000011000001100111110010010000122122112221122122111222111111122111211212221221112122122211222221111221111111111111111111111", "positions_angstrom": [[1.296, 2.364, 9.672], [1.583, 7.894, 9.381], [0.545, 3.571, 8.914], [1.193, 3.195, 12.19], [10.438, 4.508, 10.065], [8.067, 10.407, 12.595], [4.769, 1.707, 11.616], [4.433, 6.752, 5.327], [5.133, 9.379, 5.823], [9.744, 9.337, 10.608], [4.842, 5.481, 9.533], [10.055, 6.032, 10.452], [6.225, 8.822, 15.843], [8.955, 9.348, 6.963], [1.533, 3.513, 13.757], [5.259, 4.156, 5.383], [7.261, 5.275, 14.389], [5.37, 7.394, 15.861], [0.302, 3.668, 14.868], [5.562, 1.394, 10.223], [9.508, 1.938, 13.298], [8.358, 6.497, 8.217], [0.576, 9.551, 11.481], [6.085, 8.396, 13.228], [3.189, 1.632, 11.267], [4.256, 7.725, 7.764], [8.564, 6.346, 9.856], [7.392, 2.524, 12.153], [6.817, 6.023, 8.141], [3.062, 9.909, 13.458], [5.929, 6.074, 14.996], [3.813, 7.47, 15.381], [5.739, 10.421, 9.57], [9.848, 2.943, 7.94], [9.446, 10.3, 8.177], [0.598, 8.942, 12.982], [4.066, 5.213, 5.761], [1.652, 2.001, 11.212], [5.896, 3.523, 7.793], [5.955, 1.586, 5.868], [10.474, 4.151, 5.65], [6.244, 3.152, 6.247], [1.408, 8.662, 8.0], [2.59, 8.597, 5.76], [10.284, 9.016, 6.038], [8.441, 7.936, 7.537], [6.552, 3.816, 11.743], [8.989, 1.262, 10.56], [6.064, 0.06, 6.481], [7.864, 3.404, 6.061], [1.165, 8.214, 6.467], [2.559, 4.74, 5.313], [1.379, 4.453, 7.816], [7.299, 9.925, 9.624], [0.911, 0.631, 11.796], [1.242, 4.994, 6.265], [0.971, 6.608, 6.296], [2.679, 6.735, 9.508], [8.515, 1.387, 12.147], [8.844, 10.368, 9.714], [4.808, 9.349, 10.367], [6.877, 4.166, 10.189], [9.262, 3.897, 6.725], [3.867, 6.323, 8.554], [1.783, 8.928, 10.599], [5.434, 0.229, 7.981], [4.122, 8.143, 6.166], [0.256, 7.032, 9.409], [6.134, 4.733, 8.854], [9.126, 5.378, 7.367], [7.634, 10.082, 6.324], [3.843, 5.244, 7.36], [2.166, 7.604, 16.593], [5.535, 7.71, 21.87], [5.534, 10.433, 21.677], [9.338, 7.159, 16.113], [9.034, 7.71, 21.869], [7.286, 5.224, 23.631], [0.116, 10.186, 17.12], [2.994, 8.396, 18.183], [9.037, 10.433, 21.677], [0.284, 2.783, 23.681], [9.035, 3.931, 23.258], [2.164, 5.41, 19.525], [9.014, 2.301, 15.207], [3.784, 5.224, 23.632], [9.033, 2.459, 21.869], [0.812, 4.091, 16.877], [3.784, 8.032, 23.684], [7.284, 2.782, 23.687], [8.945, 2.112, 19.1], [0.171, 1.602, 19.979], [8.93, 8.99, 15.369], [9.036, 9.18, 23.26], [0.285, 8.032, 23.683], [0.286, 10.474, 23.634], [9.747, 2.691, 17.128], [1.461, 0.106, 14.163], [2.182, 5.701, 17.469], [6.198, 2.159, 17.759], [7.197, 1.785, 20.082], [4.434, 0.517, 16.625], [7.409, 0.835, 15.386], [0.284, 5.224, 23.632], [2.035, 3.93, 23.258], [9.066, 5.858, 19.105], [1.72, 0.353, 18.232], [0.876, 3.885, 18.962], [7.284, 10.473, 23.634], [3.876, 1.238, 19.713], [3.405, 3.678, 19.7], [9.036, 5.184, 21.674], [2.319, 4.946, 13.753], [2.035, 10.433, 21.677], [5.535, 5.184, 21.675], [5.535, 2.459, 21.871], [7.395, 6.618, 20.083], [5.535, 3.93, 23.258], [7.284, 6.595, 22.158], [10.029, 5.511, 17.233], [0.836, 6.932, 15.072], [0.375, 6.368, 19.969], [2.035, 2.458, 21.869], [2.393, 2.722, 17.196], [3.785, 2.783, 23.684], [3.784, 1.344, 22.16], [5.635, 6.429, 19.2], [7.285, 8.032, 23.685], [2.034, 5.184, 21.675], [2.035, 9.18, 23.259], [1.718, 9.567, 15.816], [8.107, 6.921, 17.654], [0.284, 6.594, 22.157], [5.536, 9.18, 23.26], [0.283, 1.344, 22.159], [2.034, 7.71, 21.867], [3.785, 10.474, 23.635], [8.684, 0.363, 17.906], [3.813, 6.492, 20.033], [2.012, 2.204, 19.198], [2.283, 2.112, 14.269], [7.284, 1.344, 22.16], [3.784, 6.595, 22.157], [5.448, 2.769, 19.531], [5.786, 4.55, 18.758], [8.488, 6.28, 14.53], [1.5, 6.87, 13.208], [3.325, 7.33, 12.532], [10.413, 0.79, 15.455], [5.708, 9.714, 18.625], [7.026, 3.953, 17.326], [5.32, 6.939, 17.39], [4.036, 2.404, 15.843], [8.424, 4.019, 18.978], [5.197, 0.603, 12.687], [4.217, 6.076, 13.734], [0.206, 8.23, 17.367], [6.858, 4.986, 12.82], [0.023, 6.341, 11.957], [4.478, 9.139, 12.365], [5.021, 3.293, 11.961], [6.618, 0.21, 17.185], [3.754, 10.157, 18.331], [7.62, 3.889, 15.208], [7.378, 9.541, 14.237]]}, "structure_after_r2SCAN": {"cell_angstrom": [10.5, 10.5, 29.0], "elements": "O Si Si O O O Si O O O O Si O Si Si O Si Si O O O Si Si O O O O O O O O O Si O O O Si Si O O O Si O O O O Si O Si O Si O O O O Si O O Si Si O O Si Si O O Si O Si O O O Hf O O Hf O O Hf O O O Hf Hf Hf O O Hf O O Hf O O Hf O O O Hf O O O O O O Hf Hf O O O O O O O O O O O Hf Hf O O O O O O Hf Hf O O Hf O O Hf Hf Hf O O O O Hf O Hf Hf Hf O O Sn O O O Li O Sn O O Li O O O Sn O Sn Sn O Sn", "tags": "110111100111101011111011101101111001010000000011000001100111110010010000122122112221122122111222111111122111211212221221112122122211222221111221111111111111111111111", "positions_angstrom": [[1.415, 2.403, 9.58], [1.558, 7.825, 9.331], [0.545, 3.571, 8.914], [1.332, 3.144, 12.132], [10.417, 4.461, 10.093], [7.773, 10.654, 12.284], [4.884, 1.736, 11.647], [4.433, 6.752, 5.327], [5.133, 9.379, 5.823], [9.654, 9.375, 10.561], [4.847, 5.483, 9.542], [10.032, 6.003, 10.408], [6.171, 9.21, 15.678], [8.955, 9.348, 6.963], [1.634, 3.727, 13.613], [5.259, 4.156, 5.383], [7.162, 5.634, 14.209], [5.263, 7.782, 15.649], [0.274, 3.874, 14.545], [5.76, 1.412, 10.313], [9.721, 1.584, 13.18], [8.358, 6.497, 8.217], [0.53, 9.586, 11.325], [5.864, 8.556, 13.224], [3.336, 1.684, 11.17], [4.256, 7.725, 7.764], [8.544, 6.341, 9.861], [7.818, 2.933, 12.301], [6.817, 6.023, 8.141], [2.749, 10.256, 13.281], [5.836, 6.375, 14.915], [3.706, 7.899, 15.17], [5.734, 10.454, 9.573], [9.848, 2.943, 7.94], [9.446, 10.3, 8.177], [0.436, 9.034, 12.848], [4.066, 5.213, 5.761], [1.791, 1.999, 11.086], [5.896, 3.523, 7.793], [5.955, 1.586, 5.868], [10.474, 4.151, 5.65], [6.244, 3.152, 6.247], [1.408, 8.662, 8.0], [2.59, 8.597, 5.76], [10.284, 9.016, 6.038], [8.441, 7.936, 7.537], [6.659, 3.954, 11.745], [8.957, 1.365, 10.4], [6.064, 0.06, 6.481], [7.864, 3.404, 6.061], [1.165, 8.214, 6.467], [2.559, 4.74, 5.313], [1.379, 4.453, 7.816], [7.265, 9.891, 9.574], [0.95, 0.654, 11.502], [1.242, 4.994, 6.265], [0.971, 6.608, 6.296], [2.667, 6.692, 9.508], [8.579, 1.51, 11.988], [8.78, 10.405, 9.656], [4.712, 9.513, 10.409], [6.908, 4.15, 10.165], [9.262, 3.897, 6.725], [3.867, 6.323, 8.554], [1.724, 8.843, 10.564], [5.434, 0.229, 7.981], [4.122, 8.143, 6.166], [0.236, 6.96, 9.325], [6.134, 4.733, 8.854], [9.126, 5.378, 7.367], [7.634, 10.082, 6.324], [3.843, 5.244, 7.36], [2.049, 7.96, 16.359], [5.263, 8.099, 21.461], [5.262, 10.823, 21.268], [9.22, 7.602, 15.768], [8.763, 8.099, 21.46], [7.015, 5.613, 23.222], [-0.023, 10.518, 17.03], [2.736, 8.718, 18.028], [8.765, 10.822, 21.268], [0.012, 3.172, 23.272], [8.763, 4.32, 22.849], [1.875, 5.782, 19.198], [8.913, 2.576, 14.925], [3.512, 5.614, 23.223], [8.761, 2.848, 21.46], [0.584, 4.524, 16.561], [3.512, 8.422, 23.275], [7.012, 3.171, 23.278], [8.739, 2.632, 18.779], [-0.078, 1.92, 19.597], [8.867, 9.433, 14.962], [8.764, 9.569, 22.851], [0.013, 8.421, 23.274], [0.014, 10.864, 23.225], [9.446, 3.122, 16.806], [1.02, 0.264, 13.935], [1.974, 6.033, 17.153], [5.399, 2.459, 17.147], [6.89, 2.252, 19.517], [4.05, 0.378, 16.292], [7.274, 1.206, 15.147], [0.012, 5.614, 23.223], [1.764, 4.319, 22.849], [8.804, 6.358, 18.729], [1.631, 0.733, 17.98], [0.637, 4.198, 18.606], [7.013, 10.862, 23.225], [3.644, 1.599, 19.431], [3.177, 4.048, 19.409], [8.765, 5.573, 21.265], [2.37, 5.165, 13.571], [1.764, 10.822, 21.268], [5.264, 5.573, 21.266], [5.264, 2.848, 21.462], [7.116, 7.034, 19.672], [5.264, 4.32, 22.85], [7.012, 6.984, 21.749], [9.789, 5.877, 16.88], [0.74, 7.108, 14.901], [0.126, 6.763, 19.57], [1.764, 2.848, 21.46], [2.269, 3.148, 16.958], [3.513, 3.172, 23.275], [3.513, 1.733, 21.751], [5.337, 6.701, 18.938], [7.014, 8.421, 23.276], [1.762, 5.573, 21.266], [1.763, 9.569, 22.85], [1.419, 9.808, 15.592], [7.926, 7.403, 17.224], [0.012, 6.983, 21.748], [5.264, 9.57, 22.851], [0.012, 1.733, 21.75], [1.762, 8.1, 21.458], [3.513, 10.863, 23.226], [8.472, 0.765, 17.647], [3.501, 6.858, 19.664], [1.772, 2.547, 19.006], [2.523, 2.456, 14.256], [7.012, 1.734, 21.751], [3.512, 6.984, 21.748], [5.107, 3.2, 19.157], [5.548, 4.888, 18.284], [8.359, 6.673, 14.214], [1.444, 7.021, 13.072], [3.239, 7.525, 12.44], [10.448, 1.265, 15.48], [5.576, 10.17, 18.449], [6.938, 4.538, 16.94], [5.125, 7.454, 17.209], [3.651, 2.226, 15.91], [8.178, 4.507, 18.602], [5.167, 0.693, 12.836], [4.269, 6.218, 13.402], [0.018, 8.551, 17.159], [6.68, 5.282, 12.676], [0.01, 6.345, 11.899], [4.241, 9.328, 12.39], [5.218, 3.272, 12.06], [6.525, 0.474, 16.942], [3.607, 10.4, 18.258], [7.567, 4.249, 14.995], [7.16, 9.891, 13.974]]}, "run_times": ["melt and quench of 2 cells with the learned potential PET-MAD, 64 runs (165 atoms): 2,043 to 7,352 s each on 4 vCPUs (AMD EPYC, Intel Xeon).", "r²SCAN relaxation, 126 runs (165 atoms): 115 to 735 s each on 16 vCPUs (AMD EPYC, Intel Xeon).", "HSE06 single point, 3 runs (165 atoms): 440 to 572 s each on 16 vCPUs (AMD EPYC)."]}